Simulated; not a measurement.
{"formula": "Na2ZnU2(C2O4)6·4H2O", "space_group": "P-1", "property": "magnetic ordering temperature, exchange couplings and magnons", "method": {"name": "r²SCAN+U (U = 1 eV on uranium) fit to collinear orders' energies, with a classical Monte Carlo", "program": "The DFT code and UppASD 6.0.2", "known_error": "Our tests had too few crystals with such spins to give its error."}, "notes": ["These values belong to the calculated collinear order, which may well not be the real one, and another order would have others.", "The couplings are from the energies of collinear orders, with the relaxed crystal held. 17 runs were made, in cells of up to 106 atoms. The k-meshes have 12 to 18 points.", "The Curie–Weiss temperature is much rougher than an ordering temperature, and can have the wrong sign where couplings compete.", "With the same couplings, quantum spins S would have mean-field and Curie–Weiss temperatures (S + 1)/S times as large as these classical ones.", "With a U the couplings and magnons may still be too strong. Classical spins order too low, which can hide that in the temperature.", "The remaining notes are on the crystal's structure and ground state.", "The ground state's moments on uranium are the spins alone, without the orbital moments that spin–orbit coupling brings. The real moments on uranium, and their order, may be quite different, or they may vanish.", "In our tests on UO₂, CeO₂ and CeF₃, the gap in r²SCAN+U was about 1 to 3 eV too narrow (against the measured gaps in Chen and Kaltsoyannis, J. Phys. Chem. C 126, 11426, 2022; Lukens et al., Chemical Science, 2023; and Itoh et al., Journal of Luminescence, 2009).", "With spin–orbit coupling a gap in r²SCAN+U is usually too narrow, so it needn't be nearer the real one than the gap without.", "r²SCAN+U can choose the wrong magnetic order, or give one to a crystal that really has none."], "caution": "Some of these results are doubtful; see the notes after them.", "values": {"neel_temperature_K": null}, "structure": {"cell": {"a": 6.456, "b": 7.834, "c": 12.825, "alpha": 76.09, "beta": 85.01, "gamma": 68.29}, "sites": [["Na", "2i", 0.2531, 0.8319, 0.2889], ["Zn", "1a", 0, 0, 0], ["U", "2i", 0.2635, 0.3349, 0.3026], ["H", "2i", 0.1547, 0.1967, 0.8302], ["H", "2i", 0.2514, 0.9865, 0.8184], ["H", "2i", 0.3174, 0.054, 0.0986], ["H", "2i", 0.4178, 0.8497, 0.076], ["C", "2i", 0.0251, 0.5907, 0.4786], ["C", "2i", 0.1889, 0.7567, 0.727], ["C", "2i", 0.195, 0.5917, 0.0588], ["C", "2i", 0.2835, 0.5499, 0.7202], ["C", "2i", 0.3065, 0.3887, 0.0416], ["C", "2i", 0.4729, 0.9307, 0.4752], ["O", "2i", 0.0188, 0.1651, 0.2717], ["O", "2i", 0.0428, 0.2857, 0.4679], ["O", "2i", 0.1327, 0.5993, 0.3921], ["O", "2i", 0.1329, 0.7267, 0.9799], ["O", "2i", 0.1467, 0.4703, 0.7237], ["O", "2i", 0.1747, 0.6023, 0.1563], ["O", "2i", 0.2039, 0.0669, 0.8705], ["O", "2i", 0.2836, 0.941, 0.1009], ["O", "2i", 0.3261, 0.2627, 0.1292], ["O", "2i", 0.3284, 0.8319, 0.7316], ["O", "2i", 0.3666, 0.3602, 0.952], ["O", "2i", 0.388, 0.9958, 0.3824], ["O", "2i", 0.485, 0.233, 0.4705], ["O", "2i", 0.4912, 0.4777, 0.712]], "relaxed_in": "r²SCAN+U (U = 1 eV on uranium)", "starting_structure": "a measured one from the Crystallography Open Database"}, "ground_state": {"method": "r²SCAN+U", "program": "dft", "energy_above_hull_meV_per_atom": 46, "magnetic_order": "antiferromagnetic", "kind_of_order_is_decided_in_this_method": false}, "notes_on_the_results": {"notes": ["Because of the f moments of U, none of the figures below is given as a value.", "They are fitted to E = −Σ J e·e over pairs of unit vectors, so a positive J favours parallel spins. There are 8 couplings, out to 8.2 Å, which take in those of longer bonds. The fit misses the energies by 0.00 meV per spin, where those energies span 0.20 meV per spin. The spins are U 2.0 μB, by the orders' net moments. Spin–orbit coupling is left out, and the functional describes the f moments of U badly, so what follows may be far from the truth. One of the orders lies 0.08 meV per spin below the calculated order.", "The chief couplings in meV, each with the first atom's number of such neighbours and how their spins lie: U–U −0.09 (1 at 6.37 Å, opposed), −0.04 (1 at 6.37 Å, opposed), −0.04 (2 at 6.46 Å, parallel), 0.00 (1 at 7.52 Å, opposed), 0.00 (2 at 7.83 Å, parallel), 0.00 (1 at 7.89 Å, opposed), 0.00 (2 at 8.10 Å, parallel), 0.00 (1 at 8.18 Å, opposed).", "All of one atom's couplings add up to: U +0.05 meV. In such a sum each counts as positive where it favours this order. In the model, parallel spins lie 0.12 meV per spin above this order, with the structure held.", "Cooled in UppASD, the model ends in another collinear order, 0.08 meV per spin below this order. That gain is 76.7% of the cooled state's energy. In that state the U–U pairs at 6.46 Å that are parallel in this order have a mean cosine of −1.00, and the U–U pairs at 7.83 Å that are parallel in this order have a mean cosine of −1.00.", "In a classical Monte Carlo (UppASD) the cooled state orders at 0.30 K, against 0.78 K in mean field. That state isn't the collinear order that was calculated. In one direction its order has next to no stiffness, since its layers or chains are hardly coupled or since couplings cancel, and a lone layer or chain of such spins never quite orders. So the Monte Carlo's figure is only an estimate: the temperature at which the order spreads across the finite sample that was simulated, or across one of its layers. Whether and where the real crystal orders would depend on its anisotropy and on quantum fluctuations, which are left out. The Curie–Weiss temperature is −0.77 K for these classical spins.", "The remaining notes are on the crystal's structure and ground state.", "The magnetic order is undecided, since the lowest states are too close to rank with confidence.", "The gap depends on the order: in r²SCAN+U and on the same k-points, another state, with a net moment of 4.0 μB per formula unit, has a gap that is 0.05 eV narrower.", "The ground state's band edges weren't searched for again with spin–orbit coupling, so its gap with that may be too wide."]}, "run_times": {"this_property": ["r²SCAN+U single point, 17 runs (spin-polarised): from 65 s (53 atoms, 18 k-points) to 3.6 min (106 atoms, 12 k-points) on 16 vCPUs (AMD EPYC), summing to 39 min.", "UppASD, classical Heisenberg Monte Carlo temperature scan with the model's ground state (2 spins and 11 couplings per cell, supercells of some thousands of spins): 58 s on 16 vCPUs (AMD EPYC).", "Together these used 11 vCPU-hours."]}}